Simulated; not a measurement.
{"formula": "CsZnTiCl6", "space_group": "C2", "property": "Bader charges", "method": {"name": "r²SCAN+U+rVV10 (U = 1.4 eV on Ti), with Bader's analysis of the density", "program": "our DFT code", "known_error": "In our tests on over 100 crystals, our DFT code's and VASP's mean charges of an element differed by 0.01 e in the median, and by about 0.3 e at most, in perchlorates, where our DFT code's match a calculation with all the electrons."}, "notes": ["A Bader charge is not an oxidation state: in a salt it's usually smaller, and in an alloy it also counts how the atoms share the space.", "Our own script averages the atoms' charges, and gives any maximum of the density on a bond between two like atoms of a non-metal or metalloid to those atoms.", "The remaining notes are on the crystal's structure and ground state.", "The crystal's structure is within 0.1 Å of space group P312.", "In our tests on five chlorides and bromides, the gap in r²SCAN with a U was up to 1.5 eV too narrow.", "r²SCAN+U+rVV10 can choose the wrong magnetic order, or give one to a crystal that really has none.", "A U can give moments to a compound with one d electron that really has none, as it does the metal SrVO₃, and VO₂, whose ions really pair.", "With a U, an order of the d orbitals can distort a crystal far more than it really does."], "caution": "The crystal's structure or ground state is in some doubt; see the notes after the results.", "structure": {"cell": {"a": 6.36, "b": 10.983, "c": 7.75, "beta": 90.34}, "sites": [["Cs", "2a", 0, 0, 0], ["Zn", "2b", 0, 0.3297, 0.5], ["Ti", "2b", 0, 0.6667, 0.5], ["Cl", "4c", 0.1307, 0.5001, 0.6783], ["Cl", "4c", 0.1827, 0.8141, 0.6791], ["Cl", "4c", 0.1877, 0.1858, 0.6823]], "relaxed_in": "r²SCAN+U+rVV10 (U = 1.4 eV on Ti)", "starting_structure": "a calculated one from the Alexandria database"}, "values": {"mean_charges_e": {"Cs": 0.9, "Zn": 1.24, "Ti": 1.94, "Cl": -0.68}, "mean_basin_volumes_Å3": {"Cs": 38.6, "Zn": 10.2, "Ti": 9.5, "Cl": 30.7}}, "ground_state": {"method": "r²SCAN+U+rVV10", "program": "our DFT code", "energy_above_hull_meV_per_atom": 50, "magnetic_order": "antiferromagnetic", "kind_of_order_is_decided_in_this_method": false}, "notes_on_the_results": {"notes": ["The basins leave out 10% of the cell, where the density is under 0.001 electrons per bohr³.", "The remaining notes are on the crystal's structure and ground state.", "The crystal's relaxation began in space group P312 with 9 atoms in the primitive cell, and didn't keep that symmetry.", "The magnetic order is undecided, since the lowest states are too close to rank with confidence.", "The gap depends on the order: in r²SCAN+U+rVV10 and on the same k-points, another state, with a net moment of 1.0 μB per formula unit, has a gap that is 0.12 eV narrower."]}, "run_times": {"this_property": ["Our DFT code, r²SCAN+U+rVV10 single point with Bader charges (18 atoms, 72 k-points, spin-polarised): 2.5 min on 16 vCPUs (Intel Xeon)."]}}